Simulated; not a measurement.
{"formula": "Dy3Ga5O12", "space_group": "Ia-3d", "property": "the electronic and static permittivities, Born charges and optical vibrations at Γ", "method": {"name": "the dielectric response, starting from the crystal as relaxed in r²SCAN+D4", "program": "our DFT code", "run_in": "r²SCAN+D4", "as_run": ["Our DFT code calculated the response to a field by perturbation theory in r²SCAN, and the vibrations at Γ from displacements in r²SCAN+D4, for the relaxed crystal."], "by_quantity": ["birefringence: r²SCAN, of the electrons alone, at long wavelengths; in size", "electronic permittivity: r²SCAN", "refractive index: r²SCAN, of the electrons alone, at long wavelengths"], "in_general": "Perturbation theory gives the electronic permittivity and, except in most magnets, the Born charges. Where it can't take the ground state's functional, another stands in. Harmonic vibrations give the ions' part. Against measurements, r²SCAN's electronic permittivity was typically 5% off (HSE06's 2%), at worst 31% high or 66% low, and the top frequency 3%. Across 120 crystals, r²SCAN's static permittivity was typically 4% off below 20, and 21% above. Our DFT code gives the electrons' response and force constants. A repeat uses VASP. Our own scripts take slopes where runs give only forces or Berry phases, impose symmetry and sum rules, find the modes, and apply Gonze and Lee's formulas.", "caveats": ["Our PAW files hold the 4f electrons of Dy in the core, as those of a trivalent ion, so its 4f moments and levels are left out unless a method treats that shell by name."]}, "notes": ["Our DFT code calculated the response to a field by perturbation theory in r²SCAN, and the vibrations at Γ from displacements in r²SCAN+D4, for the relaxed crystal."], "structure": {"cell": {"a": 12.235}, "sites": [["Dy", "24c", 0.125, 0, 0.25], ["Ga", "16a", 0, 0, 0], ["Ga", "24d", 0.375, 0, 0.25], ["O", "96h", 0.0277, 0.0559, 0.6499]], "relaxed_in": "r²SCAN+D4", "starting_structure": "a measured one from the Crystallography Open Database"}, "values": {"electronic_permittivity": "3.85 (in r²SCAN)", "static_permittivity": 12.4, "refractive_index": "1.962 (in r²SCAN)", "birefringence": "0 (in r²SCAN)", "lowest_optical_vibration_at_Γ_in_cm⁻¹": 86, "highest_vibration_at_Γ_without_the_longitudinal_shift_in_cm⁻¹": 756, "highest_vibration_at_Γ_with_the_longitudinal_shift_in_cm⁻¹": 756}, "notes_on_the_results": {"notes": ["Electronic permittivity ε∞, with the ions held: 3.85. Well below the gap and above the vibrations, the mean gives a refractive index of 1.962.", "Born charges in e, as means over directions: Dy +3.81, Ga1 +3.33, Ga2 +2.78 (principal values +2.60, +2.60 and +3.13), O −2.20 (principal values −2.51, −2.09 and −2.00).", "Static permittivity, with the ions free and the cell held: 12.4. Of the 8.55 that the ions add to the mean, 3.33 comes from the vibration at 312 cm⁻¹ (kinetic energy 74% O and 19% Ga), 1.35 from that at 372 cm⁻¹ (75% O and 25% Ga) and 0.80 from that at 377 cm⁻¹ (74% O and 26% Ga). The lowest vibration that adds 0.1 or more is at 109 cm⁻¹ (66% Ga, 19% Dy and 15% O), and adds 0.57. The polar vibrations' mean frequency, weighted by what each adds and taken over inverse squares, is 238 cm⁻¹.", "Optical vibrations at Γ, without the longitudinal shift, run from 86 to 756 cm⁻¹, and number 237. The lowest one's kinetic energy is 82% Dy and 11% Ga, and the highest one's 90% O. With the field that a long polar wave brings, the polar vibrations reach 721 cm⁻¹ at most, so the highest frequency is still the 756 of one that isn't polar."]}, "run_times": {"this_calculation": ["Our DFT code, r²SCAN+D4 finite-difference Γ-point phonons with their ground state (80 atoms, 3×3×3 k-mesh): 7.8 min on 16 vCPUs (AMD EPYC).", "Our DFT code, r²SCAN DFPT permittivity and Born charges with their ground state (80 atoms, 3×3×3 k-mesh): 7.8 min on 16 vCPUs (Intel Xeon).", "Together these used 4.2 vCPU-hours."]}}